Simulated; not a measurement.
{"formula": "Ba2AuIn3Al4", "space_group": "P-4m2", "property": "optical response and colour of a metal", "method": {"name": "r²SCAN", "program": "dft", "known_error": "In our tests on 21 metals, its reflectance near 633 nm missed the measured one by 4 percentage points in the median, but by 19 to 28 in copper, TiN and AuAl₂, and in an earlier test by 38 in VN."}, "notes": ["The spectrum is that of independent particles, without local fields or spin–orbit coupling. The free electrons' damping isn't calculated, but taken as 0.1 eV. The transitions between bands are smeared by 0.1 eV, and their lifetimes, which would smooth peaks and dips, are left out.", "A reflectance is a flat surface's at normal incidence, and the colour is that of its mirror reflection in daylight. They and ε are means over polarisations. The film is free-standing and has that mean ε, and the sunlight is AM1.5G. The sphere is far smaller than the wavelength, and a value for a range is a mean over photon energy.", "The lowest plasmon is taken as the first energy at which ε₁ rises through zero with an ε₂ under 2, or under 5 if that zero is sharp. The strongest peak of energy loss can lie far higher. Over 8 eV ε₁ often grazes zero, so the plasmon can be many eV wide, and another zero could have counted. Its energy hasn't been tested against measurement."], "structure": {"cell": {"a": 4.702, "c": 11.552}, "sites": [["Ba", "2g", 0, 0.5, 0.2458], ["Au", "1a", 0, 0, 0], ["In", "1b", 0.5, 0.5, 0], ["In", "2g", 0, 0.5, 0.6366], ["Al", "1c", 0.5, 0.5, 0.5], ["Al", "1d", 0, 0, 0.5], ["Al", "2g", 0, 0.5, 0.8794]], "relaxed_in": "r²SCAN", "starting_structure": "a calculated one from the Alexandria database"}, "values": {"unscreened_plasma_energy_of_free_electrons_eV": 4.0, "least_unscreened_plasma_energy_over_polarisations_eV": 2.47, "polarisation_of_plasmon_and_onset": "across c", "lowest_plasmon_eV": 11.23, "interband_onset_eV": null, "reflectance_percent": {"450 nm": 59, "550 nm": 59, "633 nm": 59, "650 nm": 59}, "permittivity_at_633_nm": {"ε1": -1.0, "ε2": 29}, "interband_ε2": {"0.5 eV": 63, "0.75 eV": 30, "1 eV": 21, "1.25 eV": 16, "1.5 eV": 20, "2 eV": 27, "3 eV": 16, "5 eV": 4.8}, "plasmonic_quality_−ε1/ε2_at_633_nm": 0.04, "colour_CIELAB": {"L*": 81, "a*": 0, "b*": 0, "C*": 0}, "sunlight_absorbed_by_an_opaque_piece_percent": 40, "daylight_through_a_10_nm_film_percent": 18, "width_of_hyperbolic_range_eV": 0.0, "absorption_of_a_small_sphere_in_water_um2_per_um3": {"400 to 700 nm": 13, "700 to 1350 nm": 6.0}, "mean_interband_ε2_from_800_to_2500_nm": 26}, "ground_state": {"method": "r²SCAN", "program": "dft", "energy_above_hull_meV_per_atom": 89, "magnetic_order": "none"}, "notes_on_the_results": {"notes": ["The free electrons' plasma energy is 4.00 eV (4.6 across c and 2.5 along c). The plasmon is given for light polarised across c, where the crystal conducts best. That polarisation's ε₁ first rises through zero at 1.25 eV, but with an ε₂ of 15 that is too damped to count as a plasmon. The lowest zero that is sharp, or has little loss, is the plasmon at 11.23 eV.", "Up to 8 eV, the mean ε₂ of the transitions between bands has a local peak of 30 at 1.9 eV. For light polarised across c, the ε₂ of the transitions between bands is already over 1 at 0.3 eV, the lowest energy that is looked at, so no onset is given. A clear window, in which it stays under 1 just above the plasmon, is looked for only where the plasmon lies under 5 eV.", "At 633 nm, by axis, ε is −3.1 + 31i across c and 3.2 + 23i along c. Depending on the polarisation, it reflects 62% across c and 54% along c, a contrast of 9 points by the unrounded values.", "Between 0.5 and 5 eV, a small sphere of it in water absorbs with its most prominent peak at 1.21 eV, where its cross-section for each volume is 7.7 μm² per μm³ and ε is −2.5 + 15i for the polarisation that absorbs most. By 5 eV that cross-section has risen further, to 109. The sphere's plasmon needs ε₁ near −3.5 and a small ε₂.", "From 1.90 eV to 2.35 eV, ε₁ is negative for one polarisation and positive for another, and that is the widest of several such stretches. But to count as hyperbolic it has to be larger in size than ε₂ in both, and no such range is 0.05 eV wide. Within that stretch it comes nearest at 1.98 eV, where ε is −3.7 + 31i across c and 2.8 + 23i along c."]}, "run_times": {"this_property": ["r²SCAN single point with independent-particle optics (10 atoms, 256 k-points, 128-point k-mesh for the optics, 127 bands, k·p interpolation between the k-points): 89 s on 4 vCPUs (AMD EPYC)."]}}